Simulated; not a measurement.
{"formula": "In2O3", "space_group": "Ia-3", "property": "the electronic and static permittivities, Born charges and optical vibrations at Γ", "method": {"name": "the dielectric response, starting from the crystal as relaxed in B3LYP", "program": "our DFT code", "run_in": "B3LYP", "by_quantity": ["birefringence: B3LYP, of the electrons alone, at long wavelengths; in size", "refractive index: B3LYP, of the electrons alone, at long wavelengths"], "in_general": "Perturbation theory gives the electronic permittivity and, except in most magnets, the Born charges. Where it can't take the ground state's functional, another stands in. Harmonic vibrations give the ions' part. Against measurements, r²SCAN's electronic permittivity was typically 5% off (HSE06's 2%), at worst 31% high or 66% low, and the top frequency 3%. Across 120 crystals, r²SCAN's static permittivity was typically 4% off below 20, and 21% above. Our DFT code gives the electrons' response and force constants. A repeat uses VASP. Our own scripts take slopes where runs give only forces or Berry phases, impose symmetry and sum rules, find the modes, and apply Gonze and Lee's formulas.", "caveats": ["Our DFT code calculated the response to a field and the vibrations at Γ by perturbation theory in B3LYP, for the relaxed crystal. The force constants come from a coarser k-mesh than usual, and are corrected by the change that r²SCAN shows between the two. The field's k-mesh was a little too coarse. So the response is corrected by two thirds of the change that r²SCAN shows from that mesh to a converged one, since HSE06's electronic permittivity changed by about that share in our tests."]}, "structure": {"cell": {"a": 10.241}, "sites": [["In", "8a", 0, 0, 0], ["In", "24d", 0.2832, 0, 0.25], ["O", "48e", 0.0957, 0.1399, 0.6322]], "relaxed_in": "B3LYP", "starting_structure": "a measured one from the Crystallography Open Database"}, "values": {"electronic_permittivity": 4.15, "static_permittivity": 11.1, "refractive_index": 2.037, "birefringence": 0, "lowest_optical_vibration_at_Γ_in_cm⁻¹": 101, "highest_vibration_at_Γ_without_the_longitudinal_shift_in_cm⁻¹": 609, "highest_vibration_at_Γ_with_the_longitudinal_shift_in_cm⁻¹": 609}, "notes_on_the_results": {"notes": ["Our DFT code calculated the response to a field and the vibrations at Γ by perturbation theory in B3LYP, for the relaxed crystal. The force constants come from a coarser k-mesh than usual, and are corrected by the change that r²SCAN shows between the two. The field's k-mesh was a little too coarse. So the response is corrected by two thirds of the change that r²SCAN shows from that mesh to a converged one, since HSE06's electronic permittivity changed by about that share in our tests. Uncorrected, its mean is 4.09.", "Electronic permittivity ε∞, with the ions held: 4.15. Well below the gap and above the vibrations, the mean gives a refractive index of 2.037.", "Born charges in e, as means over directions: In1 +3.31 (principal values +2.67, +3.63 and +3.63), In2 +3.31 (principal values +3.05, +3.25 and +3.64), O −2.21 (principal values −2.54, −2.06 and −2.02).", "Static permittivity, with the ions free and the cell held: 11.1. Of the 6.98 that the ions add to the mean, 3.20 comes from the vibration at 342 cm⁻¹ (kinetic energy 88% O and 12% In), 1.62 from that at 310 cm⁻¹ (88% O and 12% In) and 1.17 from that at 387 cm⁻¹ (93% O). The lowest vibration that adds 0.1 or more is at 209 cm⁻¹ (92% In), and adds 0.18. The polar vibrations' mean frequency, weighted by what each adds and taken over inverse squares, is 330 cm⁻¹.", "Optical vibrations at Γ, without the longitudinal shift, run from 101 to 609 cm⁻¹, and number 117. The lowest one's kinetic energy is 96% In, and the highest one's 97% O. With the field that a long polar wave brings, the polar vibrations reach 604 cm⁻¹ at most, so the highest frequency is still the 609 of one that isn't polar."]}, "run_times": {"this_calculation": ["Our DFT code, B3LYP DFPT Γ-point phonons with their ground state (40 atoms, 2×2×2 k-mesh): 16 min on 32 vCPUs (AMD EPYC).", "Our DFT code, r²SCAN DFPT Γ-point phonons with their ground state, 2 runs (40 atoms): 7.2 min (3×3×3 k-mesh) and 7.6 min (2×2×2 k-mesh) on 16 vCPUs.", "Our DFT code, B3LYP single point (40 atoms, 2×2×2 k-mesh): 42 s on 16 vCPUs (AMD EPYC).", "Our DFT code, B3LYP DFPT permittivity and Born charges with their ground state (40 atoms, 2×2×2 k-mesh): 3.3 min on 32 vCPUs (Intel Xeon).", "Our DFT code, r²SCAN DFPT permittivity and Born charges with their ground state, 2 runs (40 atoms): 45 s (2×2×2 k-mesh) and 3.3 min (3×3×3 k-mesh, 6×6×6 k-mesh for the field's response in a reduced basis) on 16 vCPUs (AMD EPYC).", "Together these used 16 vCPU-hours."]}}